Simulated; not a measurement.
{"material": "amorphous La₀.₇Si₀.₃O₁.₆₅ on monolayer MoSe₂", "family": "amorphous insulators on monolayer channels", "design": {"channel": "MoSe2", "host": "La", "guest": "Si", "share": 0.3, "nitrogen": 0}, "what": "one periodic stack of amorphous La₀.₇Si₀.₃O₁.₆₅ and monolayer MoSe₂, with two interfaces", "formula": "La30Mo12H8O75Se24Si13", "method": "A stack is periodic, with one perfect trigonal prismatic sheet of 12 formula units between the two faces of a film of the insulator. The film was melted and quenched alone by the learned potential PET-MAD, with every mass set to 25 u, and four hydrogens on each face, which extra anions balance (two H₂O in an oxide). Restraints kept it within 21 Å, the anions apart, and each hydrogen on an anion near its face. That potential, with D3's dispersion, laid the sheet on the film and set the stack's height. Then r²SCAN+rVV10 relaxed its atoms for up to about eight steps at Γ, and r²SCAN at one other k-point lined up the sheet and the film's middle by the potentials at their atoms. The insulator's edges are medians over 6 cells of the glass alone, which PET-MAD quenched and r²SCAN relaxed. They are from PBE0 with 1/ε∞ of exact exchange, in one snapshot of PET-MAD's zero-point and 300 K vibrations. The sheet is cut from the 2H crystal, as r²SCAN+rVV10 relaxes that. Its edges are the free sheet's in HSE06, each moved as spin–orbit coupling moves r²SCAN's. The code is our DFT code, but for the crystal, the spin–orbit shifts and the glass's ε∞, which are VASP's.", "check_against_measurements": {"summary": "This method failed its check, against 20 barriers for holes by photoemission on MoS₂ and WS₂ of one or more layers. A change of insulator was 1.31 eV off (root mean square), where 0.5 was allowed and predicting no change gives 1.28. The values were 1.0 eV off, and the worst, one each of TiO₂ and ZnO, 2.5 eV. Three changes of channel on silica were 0.95 eV off, against 0.57. Six conduction edges by internal photoemission were from 0.4 eV too low to 1.4 eV too high. These figures are from before hydrogen was tethered to the anions in the melt. The channel's gap, which the barrier for electrons subtracts, is unchecked, as are the density, the permittivity and the bonds.", "properties": {}}, "caveats": ["The barriers rest on the dipoles of the film's faces, which the potential and the assumed amount of hydrogen set, and the standard errors leave that out. The potential feels no long-range field, and nothing keeps a film unpolarised. So a stack's barriers are for the film's middle, between faces whose own can differ by 2 eV. An insulator that is grown on a sheet may meet it quite differently, and its screening of the sheet's gap isn't included.", "A stack has a gap if r²SCAN gives it over 0.3 eV at its one k-point. The others are averaged in, and the mean is unsound if they are the majority.", "By our own rule, a cell is partly crystallised if its cations' strongest Bragg peak is over half a perfect crystal's. Glassy ones have 0.15 to 0.4 of it, and some lie between.", "The hybrid's gaps of these glasses can miss those of real films by about 2 eV either way. Silica's is 9.9 eV against a measured 8.9 (Afanas'ev and Stesmans, 2000).", "The quick quench leaves defects in some films, such as molecules of water, or silicon with under four anions."], "this_stack": {"electron_barrier_ev": 3.384, "hole_barrier_ev": 0.846, "r2scan_gap_at_one_k_point_ev": 1.482}, "mean_of_all_stacks": {"electron_barrier_ev": 3.182, "hole_barrier_ev": 1.05, "percent_with_a_gap": 100.0}, "partly_crystallised": false, "strongest_bragg_peak_of_the_cations": 0.221, "closest_pair_across_without_hydrogen": {"atoms": "Se–O", "angstrom": 2.78}, "hydrogens_on_no_anion": 0, "oxygens_with_two_or_more_hydrogens": 1, "silicons_with_under_four_anions": 0, "quench_ps": 14.4, "structure_from_learned_potential": {"lattice_angstrom": [[11.46, 0.0, 0.0], [-5.73, 9.924, 0.0], [0.0, 0.0, 25.36]], "sites_fractional": [["Mo", 0.1834, 0.6604, 0.0777], ["Se", 0.8508, 0.3291, 0.012], ["Se", 0.8498, 0.3263, 0.1425], ["Mo", 0.3493, 0.9923, 0.0782], ["Se", 0.0162, 0.6594, 0.0121], ["Se", 0.0166, 0.6608, 0.1429], ["Mo", 0.1841, 0.1619, 0.078], ["Se", 0.8506, 0.8258, 0.0114], ["Se", 0.8505, 0.828, 0.1417], ["Mo", 0.3495, 0.4943, 0.0774], ["Se", 0.0197, 0.1625, 0.0115], ["Se", 0.0153, 0.1601, 0.1421], ["Mo", 0.5158, 0.8267, 0.0765], ["Se", 0.1834, 0.4943, 0.0121], ["Se", 0.1828, 0.4939, 0.1427], ["Mo", 0.5168, 0.3297, 0.0784], ["Se", 0.1844, 0.995, 0.0131], ["Se", 0.1815, 0.9921, 0.1421], ["Mo", 0.6833, 0.6607, 0.0772], ["Se", 0.3504, 0.3278, 0.0127], ["Se", 0.3501, 0.329, 0.1434], ["Mo", 0.8524, 0.9939, 0.0759], ["Se", 0.516, 0.6598, 0.0116], ["Se", 0.5171, 0.6628, 0.1415], ["Mo", 0.6844, 0.161, 0.077], ["Se", 0.349, 0.8273, 0.0118], ["Se", 0.3515, 0.8273, 0.1428], ["Mo", 0.8495, 0.4946, 0.0779], ["Se", 0.5137, 0.1607, 0.014], ["Se", 0.5179, 0.1607, 0.1426], ["Mo", 0.0159, 0.8257, 0.077], ["Se", 0.6829, 0.4943, 0.0128], ["Se", 0.6835, 0.4956, 0.1435], ["Mo", 0.0176, 0.3279, 0.0772], ["Se", 0.6834, 0.9931, 0.0113], ["Se", 0.6856, 0.9933, 0.1403], ["La", 0.5227, 0.2391, 0.7061], ["O", 0.3603, 0.1504, 0.4941], ["O", 0.1415, 0.9383, 0.5566], ["La", 0.3253, 0.3173, 0.4415], ["La", 0.1355, 0.7319, 0.5491], ["O", 0.3012, 0.4262, 0.6839], ["La", 0.0378, 0.5852, 0.4062], ["O", 0.2812, 0.7014, 0.4231], ["Si", 0.0801, 0.5832, 0.735], ["Si", 0.597, 0.6994, 0.5829], ["Si", 0.439, 0.4492, 0.6585], ["La", 0.8184, 0.6316, 0.6667], ["O", 0.7634, 0.3099, 0.7364], ["O", 0.8761, 0.0301, 0.5041], ["O", 0.4452, 0.3256, 0.6352], ["O", 0.4863, 0.8977, 0.6865], ["La", 0.1917, 0.9071, 0.6989], ["O", 0.6153, 0.0412, 0.2433], ["La", 0.9204, 0.8774, 0.5485], ["O", 0.2366, 0.5822, 0.5578], ["O", 0.3677, 0.8794, 0.5144], ["O", 0.7509, 0.4102, 0.6366], ["O", 0.3267, 0.272, 0.7836], ["O", 0.9185, 0.2409, 0.79], ["La", 0.286, 0.056, 0.8366], ["O", 0.5861, 0.2084, 0.5493], ["O", 0.2357, 0.6987, 0.7453], ["La", 0.4559, 0.8817, 0.7759], ["O", 0.512, 0.7054, 0.7262], ["La", 0.6989, 0.9177, 0.6809], ["O", 0.6247, 0.9158, 0.4408], ["O", 0.5818, 0.3685, 0.8075], ["La", 0.2652, 0.1637, 0.5789], ["O", 0.0063, 0.2036, 0.3292], ["O", 0.6173, 0.3309, 0.9064], ["O", 0.5581, 0.5039, 0.705], ["La", 0.0749, 0.3734, 0.5135], ["O", 0.8865, 0.3114, 0.5639], ["Si", 0.6031, 0.932, 0.3784], ["O", 0.9486, 0.0352, 0.7999], ["O", 0.1005, 0.812, 0.3909], ["O", 0.1248, 0.9031, 0.7859], ["O", 0.745, 0.8282, 0.8831], ["O", 0.9951, 0.4956, 0.7869], ["O", 0.2403, 0.7865, 0.6304], ["O", 0.0865, 0.9266, 0.888], ["La", 0.4181, 0.7011, 0.4919], ["La", 0.4494, 0.3406, 0.3008], ["Si", 0.0217, 0.0526, 0.661], ["O", 0.1698, 0.1275, 0.689], ["O", 0.7337, 0.0682, 0.3553], ["Si", 0.8613, 0.3466, 0.7862], ["Si", 0.5217, 0.2196, 0.4944], ["La", 0.824, 0.1075, 0.263], ["Si", 0.834, 0.0755, 0.8075], ["O", 0.9248, 0.7568, 0.4682], ["O", 0.0325, 0.0926, 0.5996], ["O", 0.0046, 0.5354, 0.4955], ["La", 0.7232, 0.7333, 0.2976], ["Si", 0.4492, 0.3855, 0.8178], ["O", 0.454, 0.0003, 0.86], ["O", 0.8612, 0.8169, 0.3788], ["La", 0.3253, 0.949, 0.4322], ["O", 0.1119, 0.3054, 0.4216], ["La", 0.9095, 0.0742, 0.4146], ["O", 0.7942, 0.575, 0.8554], ["O", 0.5928, 0.8028, 0.347], ["O", 0.3082, 0.7529, 0.2863], ["O", 0.8471, 0.2367, 0.4512], ["O", 0.6316, 0.6764, 0.5242], ["O", 0.5758, 0.2397, 0.3119], ["O", 0.1107, 0.4704, 0.3471], ["O", 0.0814, 0.47, 0.6953], ["O", 0.2433, 0.315, 0.5219], ["O", 0.4878, 0.5739, 0.2672], ["O", 0.7279, 0.7635, 0.6202], ["Si", 0.9932, 0.8512, 0.4158], ["O", 0.0044, 0.659, 0.7116], ["La", 0.4349, 0.0099, 0.2787], ["O", 0.6062, 0.5291, 0.3488], ["O", 0.3963, 0.0471, 0.7566], ["O", 0.7388, 0.7117, 0.7528], ["La", 0.793, 0.449, 0.5438], ["La", 0.8633, 0.2873, 0.6523], ["O", 0.9415, 0.1217, 0.6897], ["La", 0.9137, 0.8032, 0.8222], ["La", 0.1348, 0.2696, 0.7439], ["O", 0.8238, 0.9227, 0.2564], ["O", 0.9068, 0.6596, 0.5818], ["La", 0.3634, 0.6252, 0.3479], ["La", 0.3148, 0.6439, 0.653], ["O", 0.7036, 0.0753, 0.6213], ["Si", 0.1214, 0.3367, 0.3571], ["O", 0.5296, 0.795, 0.5838], ["O", 0.441, 0.5538, 0.4327], ["O", 0.8116, 0.4932, 0.4002], ["O", 0.5878, 0.3767, 0.4764], ["La", 0.7205, 0.0919, 0.5158], ["Si", 0.5782, 0.6226, 0.7495], ["La", 0.636, 0.1321, 0.9044], ["O", 0.5574, 0.1366, 0.4515], ["O", 0.4027, 0.345, 0.8792], ["O", 0.3769, 0.078, 0.6484], ["La", 0.6826, 0.5988, 0.4308], ["O", 0.2763, 0.3756, 0.3434], ["O", 0.3385, 0.1518, 0.3744], ["O", 0.4906, 0.5385, 0.8016], ["O", 0.3266, 0.1377, 0.2505], ["O", 0.4718, 0.9468, 0.3664], ["O", 0.7783, 0.331, 0.8406], ["O", 0.4797, 0.5645, 0.6136], ["O", 0.7023, 0.9983, 0.7693], ["La", 0.7046, 0.2693, 0.3842], ["Si", 0.7005, 0.4176, 0.8557], ["La", 0.4645, 0.9767, 0.6014], ["O", 0.0773, 0.0107, 0.4288], ["O", 0.7789, 0.068, 0.8671], ["O", 0.9643, 0.8931, 0.6693], ["H", 0.4577, 0.5881, 0.2335], ["H", 0.2444, 0.1051, 0.231], ["H", 0.2412, 0.1037, 0.3704], ["H", 0.2489, 0.7009, 0.258], ["H", 0.0705, 0.9315, 0.925], ["H", 0.4762, 0.3477, 0.901], ["H", 0.7571, 0.9207, 0.8851], ["H", 0.7204, 0.7877, 0.9176]]}, "structure_after_r2scan": {"lattice_angstrom": [[11.46, 0.0, 0.0], [-5.73, 9.924, 0.0], [0.0, 0.0, 25.36]], "sites_fractional": [["Mo", 0.1925, 0.6517, 0.0775], ["Se", 0.8593, 0.3191, 0.0118], ["Se", 0.8585, 0.3169, 0.1431], ["Mo", 0.3582, 0.9838, 0.0788], ["Se", 0.0255, 0.6501, 0.0114], ["Se", 0.0257, 0.6521, 0.1429], ["Mo", 0.1939, 0.1524, 0.0782], ["Se", 0.8602, 0.8173, 0.0103], ["Se", 0.8603, 0.8192, 0.1421], ["Mo", 0.3587, 0.4851, 0.077], ["Se", 0.029, 0.1529, 0.0114], ["Se", 0.0242, 0.1503, 0.1427], ["Mo", 0.5258, 0.8196, 0.0767], ["Se", 0.1922, 0.4852, 0.0116], ["Se", 0.1923, 0.4847, 0.143], ["Mo", 0.5259, 0.3208, 0.0782], ["Se", 0.1946, 0.9862, 0.0125], ["Se", 0.1895, 0.9823, 0.143], ["Mo", 0.694, 0.653, 0.0768], ["Se", 0.3595, 0.3185, 0.0122], ["Se", 0.3594, 0.3206, 0.1438], ["Mo", 0.8604, 0.9843, 0.0756], ["Se", 0.5257, 0.6519, 0.0113], ["Se", 0.5271, 0.6538, 0.1414], ["Mo", 0.6924, 0.151, 0.0773], ["Se", 0.3581, 0.8191, 0.0119], ["Se", 0.3602, 0.8178, 0.1437], ["Mo", 0.8585, 0.485, 0.0777], ["Se", 0.5218, 0.1514, 0.0142], ["Se", 0.5273, 0.1526, 0.1435], ["Mo", 0.0256, 0.8173, 0.0764], ["Se", 0.6926, 0.4858, 0.0121], ["Se", 0.6933, 0.4876, 0.1436], ["Mo", 0.0259, 0.3181, 0.0771], ["Se", 0.692, 0.9845, 0.0107], ["Se", 0.6946, 0.9844, 0.1414], ["La", 0.5247, 0.2433, 0.7053], ["O", 0.354, 0.1505, 0.4927], ["O", 0.1403, 0.9397, 0.5566], ["La", 0.3202, 0.3175, 0.4408], ["La", 0.1336, 0.7334, 0.5498], ["O", 0.2998, 0.43, 0.6844], ["La", 0.0339, 0.5871, 0.4069], ["O", 0.278, 0.704, 0.4229], ["Si", 0.0772, 0.5846, 0.7353], ["Si", 0.597, 0.7044, 0.5833], ["Si", 0.4382, 0.4528, 0.6594], ["La", 0.8171, 0.6351, 0.6664], ["O", 0.762, 0.3097, 0.7374], ["O", 0.8713, 0.033, 0.5038], ["O", 0.4431, 0.3294, 0.6351], ["O", 0.4811, 0.8994, 0.6877], ["La", 0.1918, 0.9097, 0.6994], ["O", 0.6144, 0.0455, 0.2358], ["La", 0.9195, 0.8815, 0.5482], ["O", 0.2343, 0.5832, 0.5582], ["O", 0.3687, 0.8825, 0.514], ["O", 0.7489, 0.4129, 0.637], ["O", 0.3258, 0.2792, 0.7865], ["O", 0.9176, 0.2411, 0.7916], ["La", 0.2865, 0.0604, 0.8366], ["O", 0.5781, 0.2102, 0.5495], ["O", 0.2332, 0.6992, 0.7455], ["La", 0.4513, 0.8816, 0.7761], ["O", 0.5109, 0.708, 0.7275], ["La", 0.6965, 0.9214, 0.6816], ["O", 0.6255, 0.9204, 0.4387], ["O", 0.5816, 0.371, 0.8099], ["La", 0.2632, 0.1661, 0.5789], ["O", 0.0021, 0.2063, 0.3275], ["O", 0.6205, 0.3341, 0.9087], ["O", 0.5557, 0.5049, 0.7068], ["La", 0.0717, 0.374, 0.514], ["O", 0.8798, 0.3107, 0.563], ["Si", 0.6009, 0.9357, 0.3767], ["O", 0.9469, 0.0338, 0.8], ["O", 0.0965, 0.8136, 0.3901], ["O", 0.1293, 0.8985, 0.7887], ["O", 0.7399, 0.8225, 0.8806], ["O", 0.9951, 0.4959, 0.7876], ["O", 0.2363, 0.788, 0.6312], ["O", 0.0835, 0.945, 0.8896], ["La", 0.4152, 0.7022, 0.4926], ["La", 0.4464, 0.3433, 0.301], ["Si", 0.0202, 0.0539, 0.662], ["O", 0.1686, 0.1306, 0.6902], ["O", 0.7308, 0.0701, 0.3516], ["Si", 0.8609, 0.3471, 0.7868], ["Si", 0.5159, 0.222, 0.494], ["La", 0.8223, 0.1048, 0.2619], ["Si", 0.8336, 0.0752, 0.8083], ["O", 0.9201, 0.7621, 0.4669], ["O", 0.0318, 0.0939, 0.6003], ["O", 0.001, 0.5372, 0.4958], ["La", 0.7166, 0.7331, 0.2982], ["Si", 0.4509, 0.3913, 0.8202], ["O", 0.455, 0.0035, 0.862], ["O", 0.8577, 0.8211, 0.377], ["La", 0.3228, 0.9504, 0.4322], ["O", 0.1072, 0.3104, 0.4205], ["La", 0.9047, 0.0772, 0.4146], ["O", 0.7959, 0.5782, 0.8577], ["O", 0.5875, 0.8061, 0.3445], ["O", 0.3087, 0.7594, 0.2851], ["O", 0.8407, 0.2373, 0.4497], ["O", 0.6299, 0.6786, 0.5245], ["O", 0.5771, 0.2439, 0.3085], ["O", 0.1061, 0.4736, 0.3453], ["O", 0.078, 0.4723, 0.6949], ["O", 0.239, 0.3151, 0.521], ["O", 0.4837, 0.5728, 0.2655], ["O", 0.7293, 0.7712, 0.6202], ["Si", 0.9901, 0.8554, 0.4142], ["O", 0.9997, 0.6604, 0.7135], ["La", 0.4385, 0.0169, 0.2781], ["O", 0.6022, 0.5295, 0.3483], ["O", 0.3975, 0.0536, 0.7579], ["O", 0.7394, 0.7148, 0.7533], ["La", 0.7891, 0.4509, 0.5431], ["La", 0.8613, 0.2903, 0.652], ["O", 0.9368, 0.1205, 0.6901], ["La", 0.9162, 0.8056, 0.8216], ["La", 0.134, 0.2734, 0.7442], ["O", 0.8183, 0.9188, 0.25], ["O", 0.9034, 0.6623, 0.5812], ["La", 0.3595, 0.6261, 0.3488], ["La", 0.3134, 0.6464, 0.6536], ["O", 0.6967, 0.0788, 0.6233], ["Si", 0.1164, 0.3393, 0.356], ["O", 0.528, 0.7988, 0.5839], ["O", 0.4368, 0.5567, 0.4319], ["O", 0.8066, 0.4945, 0.4027], ["O", 0.5801, 0.3796, 0.4766], ["La", 0.7148, 0.0934, 0.5154], ["Si", 0.5785, 0.626, 0.7507], ["La", 0.6392, 0.1338, 0.9027], ["O", 0.5545, 0.1404, 0.4514], ["O", 0.4074, 0.3534, 0.8822], ["O", 0.3745, 0.0811, 0.649], ["La", 0.6801, 0.6027, 0.4318], ["O", 0.2711, 0.3766, 0.3422], ["O", 0.3377, 0.1532, 0.372], ["O", 0.4959, 0.5455, 0.8043], ["O", 0.326, 0.1384, 0.2452], ["O", 0.4712, 0.9542, 0.3658], ["O", 0.7787, 0.3334, 0.8415], ["O", 0.4818, 0.5704, 0.6153], ["O", 0.6992, 0.9987, 0.7714], ["La", 0.7013, 0.2712, 0.3842], ["Si", 0.7019, 0.4208, 0.8573], ["La", 0.4607, 0.9792, 0.6014], ["O", 0.075, 0.0157, 0.4266], ["O", 0.7822, 0.0676, 0.8689], ["O", 0.9648, 0.8946, 0.6704], ["H", 0.449, 0.5934, 0.2344], ["H", 0.2296, 0.0985, 0.2423], ["H", 0.2396, 0.1057, 0.3703], ["H", 0.2331, 0.7038, 0.2626], ["H", 0.0541, 0.9787, 0.9185], ["H", 0.481, 0.3521, 0.9025], ["H", 0.75, 0.9137, 0.885], ["H", 0.6891, 0.7656, 0.9096]]}, "definitions": "The barrier for holes is the channel's valence edge less the insulator's, and that for electrons is the insulator's conduction edge less the channel's. By our own rule, the glass's valence edge passes over one filled level for every 20 anions, which in oxides usually puts it 0.2 to 0.7 eV under the highest, and with nitrogen can put it further. Its conduction edge passes over up to as many empty levels that are spread over fewer than ten atoms.", "run_times": ["r²SCAN and HSE06 on the channel in our DFT code, 2 runs (3 to 12 atoms): 10 to 58 s each on 16 vCPUs (AMD EPYC).", "melt, quench and vibrations of the glass with PET-MAD, 6 runs (98 atoms): 1,743 to 2,119 s each on 4 vCPUs (AMD EPYC).", "r²SCAN relaxation of the glass in our DFT code, 6 runs (98 atoms): 202 to 848 s each on 16 vCPUs (AMD EPYC, Intel Xeon).", "levels of the glass in our DFT code, once with HSE06 and twice with dielectric-dependent PBE0, 6 runs (98 atoms): 207 to 514 s each on 16 vCPUs (AMD EPYC).", "melt and quench of the film with PET-MAD, 16 runs (126 atoms): 1,905 to 2,427 s each on 4 vCPUs (AMD EPYC).", "relaxation of the sheet on the film with PET-MAD and D3, 16 runs (162 atoms): 372 to 684 s each on 4 vCPUs (AMD EPYC).", "r²SCAN+rVV10 relaxation of the stack in our DFT code, 15 runs (162 atoms): 91 to 214 s each on 16 vCPUs (AMD EPYC, Intel Xeon).", "r²SCAN+rVV10 relaxation of the stack in our DFT code, with no result as it stopped with an error, 2 runs: 268 to 333 s each on 16 vCPUs (AMD EPYC)."]}